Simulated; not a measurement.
{"formula": "Ba2FeNbO6", "space_group": "P6_3/mmc", "property": "electric field gradients and quadrupole couplings", "method": {"name": "r²SCAN+U (U = 2.5 eV on Fe)", "program": "dft", "known_error": "In our tests on 74 crystals, none a known magnet or with a U, 83 quadrupole couplings lay typically 10% from the measured ones, but small ones can be far off, and in four salts with nearly degenerate d orbitals Fe's Mössbauer splittings were mostly 1.6 to 3 times too large."}, "notes": ["The gradients are for atoms at rest. Vzz is the tensor's principal value of largest size. A coupling is the size of eQVzz/h, for the isotope's tabulated quadrupole moment Q (Stone, IAEA, INDC(NDS)-0833, 2021). A site's number counts its element's sites in the structure's order.", "The gradients are those of the magnetic state, whose order, uneven filling of the orbitals or slight distortion can give a site a gradient or an asymmetry that the structure's symmetry forbids. Where it makes a site's atoms differ, the largest is given. An NQR line leaves out the hyperfine field of that order, which would split it.", "The remaining notes are on the crystal's structure and ground state.", "In our tests on oxides, the gap in r²SCAN with a U missed measured ones by 0.5 eV on average, and was about as often too wide as too narrow.", "r²SCAN+U can choose the wrong magnetic order, or give one to a crystal that really has none."], "values": {"sites": {"Ba1": {"Vzz_1e21_V_per_m2": -0.89, "asymmetry": 0.0, "isotope": "137Ba", "quadrupole_coupling_size_MHz": 5.05, "highest_NQR_line_MHz": 2.53}, "Ba2": {"Vzz_1e21_V_per_m2": 7.02, "asymmetry": 0.0, "isotope": "137Ba", "quadrupole_coupling_size_MHz": 40.1, "highest_NQR_line_MHz": 20.0}, "Ba3": {"Vzz_1e21_V_per_m2": -0.66, "asymmetry": 0.0, "isotope": "137Ba", "quadrupole_coupling_size_MHz": 3.75, "highest_NQR_line_MHz": 1.88}, "Fe": {"Vzz_1e21_V_per_m2": -1.04, "asymmetry": 0.0}, "Nb": {"Vzz_1e21_V_per_m2": 1.71, "asymmetry": 0.01, "Vzz_axis": "along c", "isotope": "93Nb", "quadrupole_coupling_size_MHz": 13.2, "highest_NQR_line_MHz": 2.2}, "O1": {"Vzz_1e21_V_per_m2": 1.7, "asymmetry": 0.14, "isotope": "17O", "quadrupole_coupling_size_MHz": 1.05, "highest_NQR_line_MHz": 0.314}, "O2": {"Vzz_1e21_V_per_m2": -3.35, "asymmetry": 0.27, "isotope": "17O", "quadrupole_coupling_size_MHz": 2.07, "highest_NQR_line_MHz": 0.613}, "O3": {"Vzz_1e21_V_per_m2": 1.93, "asymmetry": 0.17, "isotope": "17O", "quadrupole_coupling_size_MHz": 1.19, "highest_NQR_line_MHz": 0.356}}}, "structure": {"cell": {"a": 5.782, "c": 19.003}, "sites": [["Ba", "2a", 0, 0, 0], ["Ba", "2c", "1/3", "2/3", 0.25], ["Ba", "4f", "1/3", "2/3", 0.6412], ["Fe", "4e", 0, 0, 0.1822], ["Nb", "4f", "1/3", "2/3", 0.0634], ["O", "6g", 0.5, 0, 0], ["O", "6h", 0.8461, 0.6922, 0.25], ["O", "12k", 0.1709, 0.3418, 0.1199]], "relaxed_in": "r²SCAN+U (U = 2.5 eV on Fe)", "starting_structure": "a calculated one from the Materials Project"}, "ground_state": {"method": "r²SCAN+U", "program": "dft", "energy_above_hull_meV_per_atom": 26, "magnetic_order": "antiferromagnetic"}, "notes_on_the_results": {"notes": ["By Löwdin's projections, Nb's d orbitals hold 3.07 electrons, and dxy + dx²−y² − (dxz + dyz)/2 − dz² is +0.01, with z along the axis of Vzz. These counts move charge from anions to cations, so they compare only between sites with like neighbours, and to about 0.03 electron. A positive imbalance makes Vzz more positive, but uneven p orbitals, which aren't counted, often outweigh it.", "The remaining notes are on the crystal's structure and ground state.", "The crystal lies 26 meV per atom above another structure of this formula, one from the Materials Project in space group Fm-3m."]}, "run_times": {"this_property": ["r²SCAN+U single point with electric field gradients (80 atoms, 48 k-points, spin-polarised): 7.2 min on 16 vCPUs (Intel Xeon).", "r²SCAN+U single point (80 atoms, 48 k-points, spin-polarised): 4.3 min on 32 vCPUs (Intel Xeon).", "Together these used 4.2 vCPU-hours."]}}